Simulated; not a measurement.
{"formula": "Zn5TeSe4", "space_group": "R3m", "property": "relaxed structure and formation energy", "method": {"name": "r²SCAN", "program": "dft", "known_error": "On compounds other than oxides and halides in our tests, it missed measured formation enthalpies by 0.06 eV per atom and volumes by 1.6% on average. Its competing phases and elements may have used any of our builds. Put on one zero, their energies agreed within 0.13 meV per atom in nine of ten, but about one magnetic run in fifty ended in another state."}, "notes": ["A learned potential took the relaxation's first steps, and DFT finished it. No distortion of lower symmetry was looked for, except any that an order of spins or orbitals brings, so the crystal may be unstable against one.", "The values with spin–orbit coupling rest on a further run, with no atom moved. All the others leave it out.", "The hull is built from a list of measured and predicted phases of these elements, in the same method. Most of those were relaxed by a learned potential and then loosely by DFT, which in a few left the potential's cell as it was.", "A label such as Zn1 counts that element's sites, in the structure's order.", "The formation energy is relative to hcp Zn, trigonal Te and trigonal Se.", "With spin–orbit coupling a gap in r²SCAN is usually too narrow, so it needn't be nearer the real one than the gap without."], "caution": "Some of these results are doubtful; see the notes after them.", "structure": {"cell": {"a": 4.072, "c": 49.845}, "sites": [["Zn", "3a", 0, 0, 0], ["Zn", "3a", 0, 0, 0.1946], ["Zn", "3a", 0, 0, 0.398], ["Zn", "3a", 0, 0, 0.593], ["Zn", "3a", 0, 0, 0.7963], ["Te", "3a", 0, 0, 0.6459], ["Se", "3a", 0, 0, 0.049], ["Se", "3a", 0, 0, 0.2439], ["Se", "3a", 0, 0, 0.4473], ["Se", "3a", 0, 0, 0.8456]], "relaxed_in": "r²SCAN", "before_relaxation": {"source": "a calculated one from the Alexandria database", "space_group": "R3m", "cell": {"a": 4.122, "c": 50.459}, "sites": [["Zn", "3a", 0, 0, 0], ["Zn", "3a", 0, 0, 0.1947], ["Zn", "3a", 0, 0, 0.3981], ["Zn", "3a", 0, 0, 0.5932], ["Zn", "3a", 0, 0, 0.7964], ["Te", "3a", 0, 0, 0.646], ["Se", "3a", 0, 0, 0.049], ["Se", "3a", 0, 0, 0.244], ["Se", "3a", 0, 0, 0.4473], ["Se", "3a", 0, 0, 0.8457]]}}, "values": {"formation_energy_eV_per_atom": -0.775, "energy_above_hull_meV_per_atom": 20, "cohesive_energy_eV_per_atom": 2.75, "band_gap_eV": 0.98, "gap_is_direct": true, "least_direct_gap_eV": 0.98, "density_g_per_cm3": 5.36, "volume_Å3_per_atom": 23.86, "magnetic_order": "none", "formation_energy_with_spin_orbit_eV_per_atom": -0.771, "band_gap_with_spin_orbit_eV": 0.72, "least_direct_gap_with_spin_orbit_eV": 0.72, "dimensions_of_bonding": 3, "is_polar": true, "nearest_neighbours_Å": {"Zn–Se": 2.44, "Zn–Te": 2.57}, "neighbours": {"Zn1": "1 Se at 2.44 Å and 3 Te at 2.57 Å [ZnSeTe₃ tetrahedron, angles 105 to 114°]", "Zn2, Zn3 and Zn5": "4 Se at 2.46 to 2.48 Å [ZnSe₄ tetrahedron]", "Zn4": "3 Se at 2.48 Å and 1 Te at 2.64 Å [ZnSe₃Te tetrahedron]", "Te": "4 Zn (3 at 2.57 and 1 at 2.64 Å)", "Se1, Se2, Se3 and Se4": "4 Zn at 2.44 to 2.48 Å"}, "shortest_distances_of_other_pairs_Å": {"Zn–Zn": 3.99}, "lowest_mixture_of_other_formulas": [{"formula": "ZnSe", "space_group": "F-43m", "share_of_atoms": 0.8, "formation_energy_eV_per_atom": -0.851, "structure_is_from": "the Materials Project"}, {"formula": "ZnTe", "space_group": "F-43m", "share_of_atoms": 0.2, "formation_energy_eV_per_atom": -0.568, "structure_is_from": "the Materials Project"}], "energy_above_that_mixture_meV_per_atom": 20}, "notes_on_the_results": {"notes": ["Through its 3 Te and 1 Se, Zn1 shares corners with 12 Zn (Zn–Se/Te–Zn 105 to 114°). Through their 4 Se, Zn2, Zn3 and Zn5 each share corners with 12 Zn (Zn–Se–Zn 108 to 111°). Through its 1 Te and 3 Se, Zn4 shares corners with 12 Zn (Zn–Se/Te–Zn 109 to 114°).", "Another structure of this formula, one from the Materials Project in space group I-4m2, lies 5 meV per atom below the crystal, which counts as a tie, and has nearly the same volume.", "No moments survive from a start with parallel spins.", "The band gap is direct, at Γ.", "Without spin–orbit coupling, a narrow gap in r²SCAN of a compound of Sb, Te, Hg or Tl can be too wide as well as too narrow."]}, "run_times": {"relaxation_and_ground_state": ["The learned potential PET-MAD, first guess at the structure, which DFT may not use (10 atoms): 11 s on 4 vCPUs (Intel Xeon).", "r²SCAN single point, 4 runs (10 atoms): from 7 s (64 k-points) to 16 s (49 k-points, spin-polarised) on 4 vCPUs (AMD EPYC), summing to 53 s.", "r²SCAN relaxation (10 atoms, 100 k-points, 3 steps): 12 s on 4 vCPUs (AMD EPYC).", "r²SCAN single point with band energies (10 atoms, 121 k-points, bands at 88 k-points): 11 s on 16 vCPUs (AMD EPYC).", "r²SCAN single point with band energies (10 atoms, 121 k-points, bands at 3 k-points): 13 s on 4 vCPUs (AMD EPYC).", "r²SCAN+SOC single point with band energies, 2 runs (10 atoms, 64 k-points): 13 s (bands at 7 k-points) and 16 s (with a search for the band edges over many further k-points) on 16 vCPUs (AMD EPYC).", "Together these used 17 vCPU-minutes."]}}